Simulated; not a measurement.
{"formula": "B4C", "space_group": "R-3m", "property": "an insulator's gap by self-consistent GW, with excitons in the screening", "method": {"name": "QSGW with the vertex, starting from the crystal as relaxed in r²SCAN", "program": "VASP 6.6.1; our DFT code", "as_run": ["QSGW with the vertex, by VASP on top of our DFT code's G₀W₀, on the structure that r²SCAN relaxed in our DFT code, without spin–orbit coupling or phonons. Starting from HSE06, the levels and orbitals are iterated in both G and the screening, first plainly and then with the attraction between electrons and holes in the screening."], "by_quantity": ["band gap, least direct gap: QSGW with the vertex"], "in_general": "Quasiparticle self-consistent GW, with a vertex that adds the attraction between electrons and holes to its screening, and so removes most of plain QSGW's excess. A like method missed measured gaps by 0.3 eV on average over 101 crystals (Großmann and colleagues, 2025). Spin–orbit coupling and phonons, which both narrow gaps, are left out. Our DFT code calculates the first step and VASP the further cycles. Our own scripts extrapolate the first step in plane waves and k-points, add the cycles' change, corrected for their coarse mesh, and interpolate onto denser bands.", "caveats": ["This is the ideal B₁₂(CCC) structure that was first published. Real boron carbide has mostly B₁₁C icosahedra and C–B–C chains, and a model of that is calculated apart."]}, "notes": ["QSGW with the vertex, by VASP on top of our DFT code's G₀W₀, on the structure that r²SCAN relaxed in our DFT code, without spin–orbit coupling or phonons. Starting from HSE06, the levels and orbitals are iterated in both G and the screening, first plainly and then with the attraction between electrons and holes in the screening.", "The attraction between electrons and holes makes the electrons screen more strongly, and that is what narrows the gap."], "caution": "Some of these results are doubtful; see the notes after them.", "structure": {"cell": {"a": 5.632, "c": 12.076}, "sites": [["B", "18h", 0.1079, 0.8921, 0.3861], ["B", "18h", 0.166, 0.834, 0.1404], ["C", "3a", 0, 0, 0], ["C", "6c", 0, 0, 0.1098]], "relaxed_in": "r²SCAN", "starting_structure": "a calculated one from the Materials Project"}, "values": {"band_gap_by_QSGW_with_the_vertex_in_eV": 2.74, "least_direct_gap_by_QSGW_with_the_vertex_in_eV": 2.74}, "notes_on_the_results": {"notes": ["Band gap by QSGW with the vertex: 2.74 eV, direct, at the zone-boundary point k = (0.5, 0, 0.5). Other k-points, in another valley or along a flat band, lie so near an edge in energy that whether the gap is direct is too close to tell. Here k is in the reciprocal axes of the conventional cell.", "Between the two edge states HSE06 gives a gap of 2.55 eV, one step of GW from it gives 2.88, QSGW gives 2.93 and QSGW with the vertex gives 2.74."], "on_the_method": {"caveats": ["The vertex's step is from 16 k-points, with 24 filled bands and 26 empty ones. The numerical error is about ±0.20 eV, its largest part from interpolating between the mesh's k-points."], "uncertainty_of_the_calculation": {"band gap": "0.2 eV"}}}, "run_times": {"this_calculation": ["Our DFT code, G₀W₀@HSE06 quasiparticle energies with their ground state, 2 runs (15 atoms, 275 bands, 100 eV screening cutoff): 84 s (3×3×3 k-mesh) and 2.9 min (4×4×4 k-mesh) on 4 vCPUs (Intel Xeon).", "Our DFT code, G₀W₀@r²SCAN quasiparticle energies with their ground state, 4 runs (15 atoms, 4 k-points): from 5 s (275 bands, 100 eV screening cutoff) to 3.5 min (2,033 bands, 400 eV screening cutoff) on 4 vCPUs (Intel Xeon), summing to 5.3 min.", "Our DFT code, r²SCAN single point with band energies (15 atoms, 80 k-points, bands at 5 k-points): 4 s on 4 vCPUs (Intel Xeon)."]}}